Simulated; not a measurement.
{"formula": "Ag2HgSnSe4", "space_group": "Pmn2_1", "property": "point defect", "of": {"defect": "Ni on Sn's site"}, "method": {"name": "r²SCAN+rVV10 supercell at one k-point, searched from several starting structures in PBEsol, corrected for its size, and set against HSE06's band edges, with the energies of the states that are stable or nearly so from a larger supercell of 96 atoms", "program": "VASP 6.6.1, with our DFT code for the band edges and the permittivity, and pydefect 0.10.1 for the correction", "known_error": "Twenty-nine levels of Ti to Cu, nearly all in tetrahedral semiconductors, were 0.2 eV from measured ones on average, but both in gaps of over 3.5 eV were 0.8 too high; formation energies were 0.5 eV off for Schottky and Frenkel pairs, nearly all in halides, and a like calculation of neutral oxygen vacancies was 0.8 eV off; those tests had no larger supercell and no host whose gap r²SCAN closes."}, "notes": ["Charges from +4 to −4 were calculated, in a supercell of 48 atoms whose images lie 10.3 Å apart. There, at one mean-value k-point, away from Γ, VASP relaxed 68 defect structures with PBEsol, and then, with r²SCAN+rVV10, the best at each charge that the defect held. A relaxation stops, often at its first step in the second functional, once it is predicted to gain under 4 meV more in the first or 8 meV in the second, and that gain is counted. One that runs out of steps may have up to 50 meV left. The size correction (after Kumagai and Oba) uses a static permittivity taken as 12.4 to 16.6 by axis. In our DFT code's perturbation theory with r²SCAN a polar vibration is too near zero in frequency to fix the permittivity, and that vibration is taken as real and very soft. That functional gives this crystal next to no gap, so the permittivity is a rough one, from a coarse k-mesh that avoids the points of high symmetry.", "Where Ni has a partly filled d or f shell, its levels are less sure, since r²SCAN misplaces such a shell.", "The remaining notes are on the crystal's structure and ground state.", "r²SCAN+rVV10 puts Cu's and Ag's filled d levels too high, so such a compound's gap is typically 0.6 to 1.1 eV too narrow, and can close."], "caution": "Some of these results are doubtful; see the notes after them.", "values": {"host_band_gap_eV": 0.43, "stable_charges": null, "transition_levels": null, "formation_energy_with_fermi_level_at_valence_band_top_eV": {"+2": 1.87, "+1": 1.27, "0": null, "-1": 1.6, "-2": 2.47}, "formation_energy_with_fermi_level_in_mid_gap_eV": null, "growth_for_these_energies": {"favours_the_defect": "most", "chemical_potentials_from_elements_at_0_K_eV": {"Ni": -0.94, "Sn": -1.24}, "in_equilibrium_with": ["the phases into which the crystal would decompose, in its place", "solid SnSe₂ from the Materials Project", "solid NiSe₂ from the Materials Project"]}, "unpaired_electrons": {"0": 2}}, "structure": {"cell": {"a": 8.386, "b": 7.45, "c": 7.073}, "sites": [["Ag", "4b", 0.2438, 0.1794, 0], ["Hg", "2a", 0, 0.3518, 0.4695], ["Sn", "2a", 0, 0.6678, 0.9791], ["Se", "2a", 0, 0.3489, 0.8529], ["Se", "2a", 0, 0.6828, 0.3408], ["Se", "4b", 0.2554, 0.1562, 0.3665]], "relaxed_in": "r²SCAN+rVV10", "starting_structure": "a measured one from the Crystallography Open Database"}, "ground_state": {"method": "r²SCAN+rVV10", "program": "our DFT code", "energy_above_hull_meV_per_atom": 14, "magnetic_order": "none"}, "notes_on_the_results": {"notes": ["Aligned by the mean electrostatic potential, HSE06's valence-band top lies 0.30 eV below r²SCAN+rVV10's, and its conduction-band bottom 0.09 eV above r²SCAN+rVV10's, whose gap is 0.04 eV with the supercell's settings. Since its bands meet or nearly do, r²SCAN+rVV10's edges needn't be the same states as HSE06's, so whatever rests on them is rough. Spin–orbit coupling is left out, and may narrow that gap by up to a few tenths of an eV. Unless it is said below, a deep level stays put while those edges move, so its depth changes by that edge's shift.", "With r²SCAN+rVV10, VASP also relaxed the states that are stable or nearly so in a larger supercell, of 96 atoms whose images lie 13.3 Å apart, and corrected them likewise. That changed their energies by −0.27 eV at +1, −0.20 eV at 0 and −0.10 eV at −1. The results include those changes, while the structures and any other state's energy are the first cell's. Counting from the valence-band top, the first cell alone gave (0/−1) at 0.35 eV. A still larger cell might move the formation energy by up to as much again, either way.", "The defect is neutral at every Fermi level, with no level in the gap. No positive state was found to be stable in the gap (though the crossing (+1/0) lies only 0.11 eV inside the valence band). No negative state was found to be stable in the gap (though the crossing (0/−1) lies only 0.02 eV inside the conduction band).", "At a charge of 0, with two unpaired electrons and 67% of the atoms' spin on one Ni, it has 4 Se at 2.31 Å, where Sn had 4 Se at 2.56 Å.", "These energies put the crystal 14 meV per atom above its competing phases of other formulas, which is within the functional's error, so it is taken as level with them, which narrows the chemical potentials' range or fixes them.", "These numbers aren't settled, and are only for information. The charges that came out stable are 0. With the Fermi level at the valence-band top, the formation energy came out at 3.06 eV at a charge of +4, 2.14 eV at +3 and 1.15 eV at 0. In mid-gap the formation energy came out at 1.15 eV.", "With the Fermi level at the valence-band top, the formation energy is 4.01 eV at a charge of −3 and 6.14 eV at −4. By these runs those charges are never stable, and in a larger cell the defect may not keep them.", "The energy at a charge of 0 and the levels beside it aren't settled, since they turn on whether one of its orbitals shifts with a band edge from r²SCAN to HSE06. At a charge of +1, where it isn't stable, the last carriers may be the band's own, which only so small a cell holds near the defect. Only the nearest neighbours are listed, so longer bonds may be left out."]}, "run_times": {"this_property": ["Our DFT code, r²SCAN single point, 2 runs (16 atoms): 23 s (24 k-points) and 72 s (200 k-points) on 4 vCPUs (Intel Xeon).", "Our DFT code, r²SCAN single point with band energies (16 atoms, 120 k-points, bands at 127 k-points): 4 s on one H100 GPU.", "Our DFT code, r²SCAN single point with band energies, 2 runs (16 atoms, 120 k-points): 14 s (bands at 20 k-points) and 31 s (bands at 18 k-points) on 16 vCPUs.", "Our DFT code, r²SCAN single point with band energies (16 atoms, 54 k-points, bands at 4 k-points): 40 s on 4 vCPUs (Intel Xeon).", "Our DFT code, HSE06 single point with band energies, 2 runs (16 atoms, 36 k-points): 3.4 min (bands at 4 k-points) and 12 min (bands at 3 k-points) on 16 vCPUs (AMD EPYC).", "Our DFT code, HSE06 single point (16 atoms, 36 k-points): 9.7 min on 16 vCPUs (Intel Xeon).", "Our DFT code, r²SCAN DFPT permittivity and Born charges with their ground state (16 atoms, 3×3×3 k-mesh): 6.3 min on 16 vCPUs (AMD EPYC).", "Our DFT code, r²SCAN DFPT Γ-point phonons with their ground state (16 atoms, 3×3×3 k-mesh): 76 min on 16 vCPUs (AMD EPYC).", "pydefect, finite-size charge corrections, 73 runs: 2 to 4 s each on 4 vCPUs, summing to 2.6 min.", "Its runs, timed or not, include those on the perfect crystal, and any on an element, but not those behind its hull of competing phases."]}}